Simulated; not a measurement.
{"series": "A free film of a compound in the phase α (corundum, R-3c) with (11-20) faces, 2 layers of cations thick, at its crystal's own lattice, bare", "what_changes": "the compound", "about": "These values are gathered from the members' own records, and the series may have further members that aren't given here. A pair of members is compared in the methods that have both. The methods disagree on it if two put it in opposite orders, each by more than any stated margin, and it's otherwise too close to tell if one is within that margin. Signs are counted likewise. A percentage is null where the mean size is within the margin. Agreement between methods doesn't show that they're right.", "quantities": [{"quantity": "the mean surface energy of its two faces, in J/m²", "methods_and_checks": ["Single points, in VASP unless another code is named, on r²SCAN+rVV10 structures that the learned potential PET-MAD searched, at 0 K with static nuclei. One-shot HSE06 is HSE06's energy and levels on r²SCAN+rVV10's orbitals, without self-consistency. r²SCAN+rVV10's bare surface energies, as means over Wulff shapes, against 17 measured on oxides, nearly all by calorimetry on powders: 28% off on average (our mark is 25%), and 7 are too large in size; the changes between them are 79% off (mark 50%), and 37 of 49 go the right way. This missed our marks. The measurements disagree too: monoclinic ZrO2 has 3.45 J/m² by its heat of solution (Radha et al., 2009), and 1.93 by that of adsorbing water (Drazin and Castro, 2015). r²SCAN+rVV10's shifts of the outer atoms, against 18 from diffraction on TiO2, Al2O3, MgO and ZnO: 64% off on average (our mark is 40%), and 12 are too large in size; 16 of 18 have the right sign. This missed our marks. A search with twice the effort, from another seed, found a lower form, by over 0.02 J/m², in 0 of 40 bare films that keep their phase. The largest gain was 0.00 J/m², or 0% of their mean surface energy. The records give the forms so found, but a film with no such start may have missed as much."], "members": [{"member": "Al2O3", "note": "A film that we count as having left this phase is 0.49 J/m² lower in r²SCAN+rVV10. Any faces with which it leaves its phase are passed over, so its faces needn't be those that it has at other thicknesses.", "r²SCAN+rVV10": 2.405, "r²SCAN": 2.185, "PBEsol": 2.054, "LDA": 2.293, "one-shot HSE06": 2.021, "HSE06": 2.016}, {"member": "Ga2O3", "note": "A film that we count as having left this phase is 0.40 J/m² lower in r²SCAN+rVV10. Any faces with which it leaves its phase are passed over, so its faces needn't be those that it has at other thicknesses.", "r²SCAN+rVV10": 1.871, "r²SCAN": 1.63, "PBEsol": 1.467, "LDA": 1.726, "one-shot HSE06": 1.466, "HSE06": 1.459}], "agreement": {"margin": 0.02, "all methods": {"on_each_member's_sign": {"agree": 2, "disagree": 0}, "on_each_pair's_order": {"agree": 1, "disagree": 0}}, "r²SCAN against r²SCAN+rVV10": {"on_each_member's_sign": {"agree": 2, "disagree": 0}, "on_each_pair's_order": {"agree": 1, "disagree": 0}, "mean_difference": -0.23, "mean_absolute_difference_as_percent_of_the_mean_size": 10.8, "mean_absolute_difference_in_changes_between_members_as_percent_of_their_mean_size": 3.9}, "PBEsol against r²SCAN+rVV10": {"on_each_member's_sign": {"agree": 2, "disagree": 0}, "on_each_pair's_order": {"agree": 1, "disagree": 0}, "mean_difference": -0.377, "mean_absolute_difference_as_percent_of_the_mean_size": 17.7, "mean_absolute_difference_in_changes_between_members_as_percent_of_their_mean_size": 9.9}, "LDA against r²SCAN+rVV10": {"on_each_member's_sign": {"agree": 2, "disagree": 0}, "on_each_pair's_order": {"agree": 1, "disagree": 0}, "mean_difference": -0.128, "mean_absolute_difference_as_percent_of_the_mean_size": 6.0, "mean_absolute_difference_in_changes_between_members_as_percent_of_their_mean_size": 6.2}, "one-shot HSE06 against r²SCAN+rVV10": {"on_each_member's_sign": {"agree": 2, "disagree": 0}, "on_each_pair's_order": {"agree": 1, "disagree": 0}, "mean_difference": -0.394, "mean_absolute_difference_as_percent_of_the_mean_size": 18.5, "mean_absolute_difference_in_changes_between_members_as_percent_of_their_mean_size": 3.9}, "HSE06 against r²SCAN+rVV10": {"on_each_member's_sign": {"agree": 2, "disagree": 0}, "on_each_pair's_order": {"agree": 1, "disagree": 0}, "mean_difference": -0.4, "mean_absolute_difference_as_percent_of_the_mean_size": 18.7, "mean_absolute_difference_in_changes_between_members_as_percent_of_their_mean_size": 4.3}}}, {"quantity": "the film's energy over the compound's usual crystal, in meV per cation", "methods_and_checks": ["Single points, in VASP unless another code is named, on r²SCAN+rVV10 structures that the learned potential PET-MAD searched, at 0 K with static nuclei. One-shot HSE06 is HSE06's energy and levels on r²SCAN+rVV10's orbitals, without self-consistency. r²SCAN+rVV10's bare surface energies, as means over Wulff shapes, against 17 measured on oxides, nearly all by calorimetry on powders: 28% off on average (our mark is 25%), and 7 are too large in size; the changes between them are 79% off (mark 50%), and 37 of 49 go the right way. This missed our marks. The measurements disagree too: monoclinic ZrO2 has 3.45 J/m² by its heat of solution (Radha et al., 2009), and 1.93 by that of adsorbing water (Drazin and Castro, 2015). r²SCAN+rVV10's shifts of the outer atoms, against 18 from diffraction on TiO2, Al2O3, MgO and ZnO: 64% off on average (our mark is 40%), and 12 are too large in size; 16 of 18 have the right sign. This missed our marks. A search with twice the effort, from another seed, found a lower form, by over 0.02 J/m², in 0 of 40 bare films that keep their phase. The largest gain was 0.00 J/m², or 0% of their mean surface energy. The records give the forms so found, but a film with no such start may have missed as much."], "members": [{"member": "Al2O3", "note": "A film that we count as having left this phase is 0.49 J/m² lower in r²SCAN+rVV10. Any faces with which it leaves its phase are passed over, so its faces needn't be those that it has at other thicknesses.", "r²SCAN+rVV10": 1333.9, "r²SCAN": 1211.7, "PBEsol": 1139.2, "LDA": 1272.1, "one-shot HSE06": 1120.9, "HSE06": 1118.0}, {"member": "Ga2O3", "note": "A film that we count as having left this phase is 0.40 J/m² lower in r²SCAN+rVV10. Any faces with which it leaves its phase are passed over, so its faces needn't be those that it has at other thicknesses.", "r²SCAN+rVV10": 1128.9, "r²SCAN": 1013.1, "PBEsol": 910.7, "LDA": 1036.7, "one-shot HSE06": 957.9, "HSE06": 954.7}], "agreement": {"margin": 3.0, "all methods": {"on_each_member's_sign": {"agree": 2, "disagree": 0}, "on_each_pair's_order": {"agree": 1, "disagree": 0}}, "r²SCAN against r²SCAN+rVV10": {"on_each_member's_sign": {"agree": 2, "disagree": 0}, "on_each_pair's_order": {"agree": 1, "disagree": 0}, "mean_difference": -119.0, "mean_absolute_difference_as_percent_of_the_mean_size": 9.7, "mean_absolute_difference_in_changes_between_members_as_percent_of_their_mean_size": 3.1}, "PBEsol against r²SCAN+rVV10": {"on_each_member's_sign": {"agree": 2, "disagree": 0}, "on_each_pair's_order": {"agree": 1, "disagree": 0}, "mean_difference": -206.0, "mean_absolute_difference_as_percent_of_the_mean_size": 16.8, "mean_absolute_difference_in_changes_between_members_as_percent_of_their_mean_size": 11.5}, "LDA against r²SCAN+rVV10": {"on_each_member's_sign": {"agree": 2, "disagree": 0}, "on_each_pair's_order": {"agree": 1, "disagree": 0}, "mean_difference": -77.0, "mean_absolute_difference_as_percent_of_the_mean_size": 6.3, "mean_absolute_difference_in_changes_between_members_as_percent_of_their_mean_size": 14.8}, "one-shot HSE06 against r²SCAN+rVV10": {"on_each_member's_sign": {"agree": 2, "disagree": 0}, "on_each_pair's_order": {"agree": 1, "disagree": 0}, "mean_difference": -192.0, "mean_absolute_difference_as_percent_of_the_mean_size": 15.6, "mean_absolute_difference_in_changes_between_members_as_percent_of_their_mean_size": 20.5}, "HSE06 against r²SCAN+rVV10": {"on_each_member's_sign": {"agree": 2, "disagree": 0}, "on_each_pair's_order": {"agree": 1, "disagree": 0}, "mean_difference": -195.0, "mean_absolute_difference_as_percent_of_the_mean_size": 15.8, "mean_absolute_difference_in_changes_between_members_as_percent_of_their_mean_size": 20.3}}}, {"quantity": "the film's gap, in eV", "methods_and_checks": ["Single points, in VASP unless another code is named, on r²SCAN+rVV10 structures that the learned potential PET-MAD searched, at 0 K with static nuclei. One-shot HSE06 is HSE06's energy and levels on r²SCAN+rVV10's orbitals, without self-consistency. The crystals' ionisation energies in HSE06, one-shot or self-consistent, against 9 from photoemission on oxides and GaN: 7% off on average (our mark is 10%), and 3 are too large in size; the changes between them are 71% off (mark 50%), and 24 of 27 go the right way. This missed our marks. A search with twice the effort, from another seed, found a lower form, by over 0.02 J/m², in 0 of 40 bare films that keep their phase. The largest gain was 0.00 J/m², or 0% of their mean surface energy. The records give the forms so found, but a film with no such start may have missed as much. One-shot gaps are wider than self-consistent ones by 10% in TiO2, 32% in CeO2, and within 5% of them in our other compounds that had both."], "members": [{"member": "Al2O3", "note": "A film that we count as having left this phase is 0.49 J/m² lower in r²SCAN+rVV10. Any faces with which it leaves its phase are passed over, so its faces needn't be those that it has at other thicknesses.", "r²SCAN+rVV10": 3.63, "one-shot HSE06": 4.65, "HSE06": 4.66}, {"member": "Ga2O3", "note": "A film that we count as having left this phase is 0.40 J/m² lower in r²SCAN+rVV10. Any faces with which it leaves its phase are passed over, so its faces needn't be those that it has at other thicknesses.", "r²SCAN+rVV10": 2.07, "one-shot HSE06": 3.19, "HSE06": 3.18}], "agreement": {"margin": 0.05, "all methods": {"on_each_member's_sign": {"agree": 2, "disagree": 0}, "on_each_pair's_order": {"agree": 1, "disagree": 0}}, "one-shot HSE06 against r²SCAN+rVV10": {"on_each_member's_sign": {"agree": 2, "disagree": 0}, "on_each_pair's_order": {"agree": 1, "disagree": 0}, "mean_difference": 1.07, "mean_absolute_difference_as_percent_of_the_mean_size": 37.5, "mean_absolute_difference_in_changes_between_members_as_percent_of_their_mean_size": 6.4}, "HSE06 against r²SCAN+rVV10": {"on_each_member's_sign": {"agree": 2, "disagree": 0}, "on_each_pair's_order": {"agree": 1, "disagree": 0}, "mean_difference": 1.07, "mean_absolute_difference_as_percent_of_the_mean_size": 37.5, "mean_absolute_difference_in_changes_between_members_as_percent_of_their_mean_size": 5.1}}}, {"quantity": "the crystal's ionisation energy through the film's faces, as their mean, in eV", "methods_and_checks": ["Single points, in VASP unless another code is named, on r²SCAN+rVV10 structures that the learned potential PET-MAD searched, at 0 K with static nuclei. One-shot HSE06 is HSE06's energy and levels on r²SCAN+rVV10's orbitals, without self-consistency. The crystals' ionisation energies in HSE06, one-shot or self-consistent, against 9 from photoemission on oxides and GaN: 7% off on average (our mark is 10%), and 3 are too large in size; the changes between them are 71% off (mark 50%), and 24 of 27 go the right way. This missed our marks. A search with twice the effort, from another seed, found a lower form, by over 0.02 J/m², in 0 of 40 bare films that keep their phase. The largest gain was 0.00 J/m², or 0% of their mean surface energy. The records give the forms so found, but a film with no such start may have missed as much. One-shot gaps are wider than self-consistent ones by 10% in TiO2, 32% in CeO2, and within 5% of them in our other compounds that had both."], "members": [{"member": "Al2O3", "note": "A film that we count as having left this phase is 0.49 J/m² lower in r²SCAN+rVV10. Any faces with which it leaves its phase are passed over, so its faces needn't be those that it has at other thicknesses.", "r²SCAN+rVV10": 8.42, "one-shot HSE06": 9.24, "HSE06": 9.17}, {"member": "Ga2O3", "note": "A film that we count as having left this phase is 0.40 J/m² lower in r²SCAN+rVV10. Any faces with which it leaves its phase are passed over, so its faces needn't be those that it has at other thicknesses.", "r²SCAN+rVV10": 8.33, "one-shot HSE06": 9.09, "HSE06": 9.04}], "agreement": {"margin": 0.05, "all methods": {"on_each_member's_sign": {"agree": 2, "disagree": 0}, "on_each_pair's_order": {"agree": 1, "disagree": 0}}, "one-shot HSE06 against r²SCAN+rVV10": {"on_each_member's_sign": {"agree": 2, "disagree": 0}, "on_each_pair's_order": {"agree": 1, "disagree": 0}, "mean_difference": 0.79, "mean_absolute_difference_as_percent_of_the_mean_size": 9.4, "mean_absolute_difference_in_changes_between_members_as_percent_of_their_mean_size": 66.7}, "HSE06 against r²SCAN+rVV10": {"on_each_member's_sign": {"agree": 2, "disagree": 0}, "on_each_pair's_order": {"agree": 1, "disagree": 0}, "mean_difference": 0.73, "mean_absolute_difference_as_percent_of_the_mean_size": 8.7, "mean_absolute_difference_in_changes_between_members_as_percent_of_their_mean_size": 44.4}}}, {"quantity": "the mean surface stress, in N/m", "methods_and_checks": ["Single points, in VASP unless another code is named, on r²SCAN+rVV10 structures that the learned potential PET-MAD searched, at 0 K with static nuclei. One-shot HSE06 is HSE06's energy and levels on r²SCAN+rVV10's orbitals, without self-consistency. It hasn't been checked against measurements. A search with twice the effort, from another seed, found a lower form, by over 0.02 J/m², in 0 of 40 bare films that keep their phase. The largest gain was 0.00 J/m², or 0% of their mean surface energy. The records give the forms so found, but a film with no such start may have missed as much."], "members": [{"member": "Al2O3", "note": "A film that we count as having left this phase is 0.49 J/m² lower in r²SCAN+rVV10. Any faces with which it leaves its phase are passed over, so its faces needn't be those that it has at other thicknesses.", "r²SCAN+rVV10": 1.54}, {"member": "Ga2O3", "note": "A film that we count as having left this phase is 0.40 J/m² lower in r²SCAN+rVV10. Any faces with which it leaves its phase are passed over, so its faces needn't be those that it has at other thicknesses.", "r²SCAN+rVV10": 1.58}]}]}